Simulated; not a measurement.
{"formula": "Fe2GeO4", "space_group": "Fd-3m", "property": "relaxed structure and ground state", "method": {"name": "r²SCAN+D4", "program": "dft", "in_general": "The crystal is relaxed with density functional theory in a plane-wave PAW code, using r²SCAN+D4, with spin. That is r²SCAN, a meta-GGA functional, with the D4 correction for dispersion forces. DFT starts from a learned potential's guess (PET-MAD or PET-OMat) where that lies near the starting structure, and from the starting structure too where the guess goes far. A few collinear magnetic orders are tried wherever a moment survives, and the relaxation keeps the starting symmetry unless such an order lowers it. All this is at 0 K, for perfectly ordered crystals, without zero-point energy, spin–orbit coupling or a Hubbard U. D4 adds an attraction between pairs of atoms, whose strength goes by their elements, their numbers of neighbours and their estimated charges, and a term for triples. For many elements the pairs' strength can change abruptly with the number of neighbours, which put steps of up to 40 meV per atom in the energies of their measured crystals as we scaled the cells. Such steps turned up with Be, Na, Mg, K, Ca, Cr, Mn, Fe, Co, Ni, Rb, Sr, Tc, Ru, Pd, In, Sn, Cs, Ba, Eu, Re, Os, Tl and Pb, though seldom with some of them. Smaller ones, of up to about 7 meV per atom, also turned up with some of the other elements, most often Mo and W.", "caveats": ["In our tests, without D4, r²SCAN made most magnetic metals' net moments too large, a few by over half. A weak moment can be several times too large, and even a large one may not be real.", "The ground state's runs didn't search the filling of the open d or f shell, so a state of lower energy, perhaps with a gap, may have been missed."]}, "notes": ["In our tests, without D4, r²SCAN made most magnetic metals' net moments too large, a few by over half. A weak moment can be several times too large, and even a large one may not be real.", "The dispersion term of r²SCAN+D4 can change abruptly with an atom's number of neighbours. As we scaled measured crystals' cells, this put steps of up to 39 meV per atom in the energies of some with Fe. We didn't check this crystal or its elements' references for such a step. One could make its cell and energy wrong."], "caution": "Some of these results are doubtful; see the notes after them.", "structure": {"origin_choice": 2, "cell": {"a": 8.366}, "sites": [["Fe", "16c", 0, 0, 0], ["Ge", "8b", 0.375, 0.375, 0.375], ["O", "32e", 0.2526, 0.2526, 0.2526]], "relaxed_in": "r²SCAN+D4", "starting_structure": "a measured one from the Crystallography Open Database", "before_relaxation": {"space_group": "Fd-3m", "origin_choice": 2, "cell": {"a": 8.413}, "sites": [["Fe", "16c", 0, 0, 0], ["Ge", "8b", 0.375, 0.375, 0.375], ["O", "32e", 0.2534, 0.2534, 0.2534]]}}, "values": {"volume_Å3_per_atom": 10.45, "density_g_per_cm3": 5.63, "formation_energy_eV_per_atom": -1.608, "band_gap_eV": 0.0, "magnetic_order": "ferromagnetic", "net_spin_moment_μB_per_formula_unit": 8.0, "largest_atomic_spin_moment_μB": 3.48}, "measured": ["Measured at an unlisted temperature: a = 8.413 Å (Welch et al., Mineralogical Magazine, 2001; COD 9009520). The relaxed volume is 1.7% smaller. In the measured cell, the relaxed fractional coordinates put every atom within 0.02 Å of its measured place."], "notes_on_the_results": {"notes": ["Relaxed Fe₂GeO₄: space group Fd-3m, 14 atoms in the primitive cell, 10.45 Å³ per atom, 5.63 g/cm³", "Neighbours: Fe has 6 O at 2.11 Å [FeO₆ octahedron]. Ge has 4 O at 1.77 Å [GeO₄ tetrahedron]. O has 1 Ge at 1.77 Å and 3 Fe at 2.11 Å. The shortest Fe–Fe distance is 2.96 Å, Fe–Ge 3.47 Å and Ge–Ge 3.62 Å.", "Formation energy: −1.608 eV per atom, from ferromagnetic bcc Fe (space group Im-3m), Ge (space group Fd-3m) and O₂ molecules.", "Magnetism: ferromagnetic, with a net moment of 8.00 μB per formula unit (μ₀M = 1.274 T). The moments within atomic spheres, whose radii are about 0.4 of each atom's shortest bond and so grow with it, are Fe 3.47, O 0.13 μB.", "This is the lowest state found from six collinear starts. On the structure to which parallel spins first relaxed, rougher runs with fewer k-points give the states these energies in meV per Fe, by the share of Fe–Fe pairs that are opposed: parallel, 0; 1/4 at 2.96 Å and half at 5.12 Å, +2.4; 1/3 at 2.96 Å and 2/3 at 5.12 Å, +20; 2/3 at 2.96 Å and 1/3 at 5.12 Å, +27. With each relaxed and with the full k-points, the best other state lies 6.3 meV per Fe higher. The list leaves out further states, from +39 up.", "Parallel spins gain 7.1 meV per Fe by a distortion that changes the crystal's symmetry, to which an opposed order led, and the comparison allows for that.", "That distortion strains the crystal by up to 0.8% and shifts atoms by up to 0.01 Å, which is averaged out in the structure above.", "Band gap (r²SCAN+D4): none, as the valence and conduction bands overlap, by at least 0.13 eV. The density of states at the Fermi level, averaged over about 0.1 eV, is 0.27 per eV per atom. Its spin polarisation is 98%, in favour of the minority spin. It isn't a half-metal: the majority spin has a gap of 1.71 eV, but the Fermi level lies 0.11 eV above it."]}, "run_times": {"this_calculation": ["r²SCAN+D4 single point, 9 runs (spin-polarised): from 18 s (14 atoms, 5×5×5 k-mesh, light settings) to 2.3 min (28 atoms, 64 k-points, light settings) on 4 vCPUs (Intel Xeon), summing to 9.0 min.", "r²SCAN+D4 single point, 3 runs (spin-polarised): from 10 s (14 atoms, 864 k-points) to 83 s (28 atoms, 432 k-points) on 16 vCPUs (AMD EPYC), summing to 2.5 min.", "r²SCAN+D4 relaxation, 2 runs (spin-polarised, 5 steps): 25 s (14 atoms, 7×7×7 k-mesh) and 79 s (28 atoms, 64 k-points) on 16 vCPUs (AMD EPYC).", "r²SCAN+D4 single point, 2 runs (light settings): 7 s (14 atoms, 5×5×5 k-mesh) and 19 s (28 atoms, 64 k-points, spin-polarised) on 4 vCPUs (Intel Xeon).", "r²SCAN+D4 single point (14 atoms, 700 k-points, spin-polarised): 21 s on 16 vCPUs (AMD EPYC).", "r²SCAN+D4 relaxation, 2 runs (28 atoms, spin-polarised): 47 s (338 k-points, 2 steps) and 87 s (196 k-points, 8 steps) on 16 vCPUs (AMD EPYC).", "r²SCAN+D4 single point with band energies, 3 runs (14 atoms, 700 k-points, spin-polarised): from 20 s (bands at 26 k-points) to 2.0 min (bands at 507 k-points) on 16 vCPUs (AMD EPYC), summing to 3.0 min.", "Together these used 3.2 vCPU-hours."]}}